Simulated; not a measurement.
{"formula": "ZrSnF6", "space_group": "Fm-3m", "property": "spin–orbit splittings at the band edges", "method": {"name": "r²SCAN with spin–orbit coupling", "program": "dft", "known_error": "In our tests on 11 semiconductors with no atom heavier than tellurium, r²SCAN's split-off energies were typically 5% under the measured ones (in Carrier and Wei, arXiv:cond-mat/0403409), while its gaps are usually too narrow, and its spin splittings have had only one test against measurement (Sakano et al., arXiv:1205.3005)."}, "notes": ["The bands, and so the gap, were made self-consistent with spin–orbit coupling, with no atom moved.", "The crystal has an inversion, which with time reversal keeps every level twofold, so no band's spins are split.", "The remaining notes are on the crystal's structure and ground state.", "The gap of a halide in r²SCAN is typically 25 to 35% too narrow, by our tests."], "caution": "The crystal's structure or ground state is in some doubt; see the notes after the results.", "structure": {"cell": {"a": 8.829}, "sites": [["Zr", "4a", 0, 0, 0], ["Sn", "4b", 0.5, 0.5, 0.5], ["F", "24e", 0.2285, 0, 0]], "relaxed_in": "r²SCAN", "starting_structure": "a calculated one from the Open Quantum Materials Database"}, "values": {"r²SCAN_gap_without_the_coupling_eV": 4.64, "r²SCAN_gap_with_the_coupling_eV": 4.58, "valence_top_at": "L", "conduction_bottom_at": "L", "valence_spin_splitting_meV": 0, "valence_spin_splitting_coefficient_α_eV_Å": 0, "conduction_spin_splitting_meV": 0, "conduction_spin_splitting_coefficient_α_eV_Å": 0}, "ground_state": {"method": "r²SCAN", "program": "dft", "energy_above_hull_meV_per_atom": 82, "magnetic_order": "none"}, "notes_on_the_results": {"notes": ["Without the coupling, the conduction edge at L has three levels within 293 meV. With it, the second pair of levels there lies 348 meV higher than the first, and the third 365 meV higher. The closest fit to one threefold level has a split-off energy of 64 meV. That doesn't count as a value, since the fit misses one of the levels by 39 meV.", "Without the coupling, the valence edge isn't a threefold level that lies clear of the other bands, so it gets no split-off energy.", "The remaining notes are on the crystal's structure and ground state.", "The crystal lies 82 meV per atom above another structure of this formula, a measured one (COD 1567866) in space group P2/c."]}, "run_times": {"this_property": ["r²SCAN+SOC single point with band energies (8 atoms, 4×4×4 k-mesh, with a search for the band edges): 21 s on 16 vCPUs (AMD EPYC)."]}}